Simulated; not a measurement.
{"formula": "Ba3CaCo2O8", "space_group": "P-3m1", "property": "band gap and magnetic moments under pressure", "method": {"name": "r²SCAN+U (U = 2.3 eV on Co), from cells of slightly less and more volume with the shape and atoms relaxed, at 0 K", "program": "dft", "known_error": "In our tests of r²SCAN on nine mostly stiff crystals without moments, the gap's dE/d ln V was on average 1.0 eV from the measured one and its dE/dP 7 meV per GPa, though a soft crystal's error per GPa can be many times that, and those tests say nothing of a magnet's slopes."}, "notes": ["The remaining notes are on the crystal's structure and ground state.", "In our tests on oxides, the gap in r²SCAN with a U missed measured ones by 0.5 eV on average, and was about as often too wide as too narrow.", "r²SCAN+U can choose the wrong magnetic order, or give one to a crystal that really has none."], "caution": "Some of these results are doubtful; see the notes after them.", "structure": {"cell": {"a": 5.906, "c": 7.522}, "sites": [["Ba", "1a", 0, 0, 0], ["Ba", "2d", "1/3", "2/3", 0.3451], ["Ca", "1b", 0, 0, 0.5], ["Co", "2d", "1/3", "2/3", 0.787], ["O", "2d", "1/3", "2/3", 0.0186], ["O", "6i", 0.1719, 0.8281, 0.6918]], "relaxed_in": "r²SCAN+U (U = 2.3 eV on Co)", "starting_structure": "a calculated one from the Alexandria database"}, "values": {"gap_slope_with_pressure_meV_per_GPa": -10.7, "gap_slope_with_log_volume_eV": 0.84, "least_direct_gap_slope_with_log_volume_eV": 0.56, "log_moment_slope_with_log_volume": 0.06, "hydrostatic_bulk_modulus_GPa": 79.0}, "ground_state": {"method": "r²SCAN+U", "program": "dft", "energy_above_hull_meV_per_atom": 33, "band_gap_eV": 1.88, "magnetic_order": "antiferromagnetic"}, "notes_on_the_results": {"notes": ["With 2% less and more volume (steps of 0.02 in ln V), and the shape and atoms relaxed, in the same magnetic order, the pressure changes by +1.64 and −1.52 GPa, which is a bulk modulus of 79.0 GPa. Each 1% of volume changes a by 0.39% and c by 0.22%.", "The r²SCAN+U gap changes by −19 meV when squeezed and by +15 meV when stretched, so dE/d ln V is 0.84 eV and dE/dP is −10.7 meV per GPa.", "The least direct gap changes by −13 meV when squeezed and by +10 meV when stretched, so its dE/d ln V is 0.56 eV and its dE/dP is −7.1 meV per GPa.", "The integral of the spin density's size, which is 0.73 μB per atom, changes by −0.12% when squeezed and by +0.11% when stretched, so d ln m/d ln V is 0.06.", "A slope of under 1 eV in the volume is within the method's error, so even its sign is unsure."]}, "run_times": {"this_property": ["r²SCAN+U relaxation in a fixed cell, 9 runs (28 atoms, 90 k-points, spin-polarised): from 45 s (4 steps) to 89 s (6 steps) on 16 vCPUs (AMD EPYC), summing to 9.5 min.", "r²SCAN+U single point with band energies, 3 runs (28 atoms, 90 k-points, spin-polarised): from 33 s (bands at 36 k-points) to 46 s (bands at 40 k-points) on 16 vCPUs (AMD EPYC), summing to 1.9 min.", "Together these used 3.1 vCPU-hours."]}}